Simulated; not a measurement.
{"formula": "Ce4PSe3", "space_group": "Cmmm", "property": "magnetic ground state among collinear orders", "method": {"name": "r²SCAN+rVV10", "program": "dft", "known_error": "On compounds of Ce, Yb and the actinides in our tests, it told rightly whether a magnet has a net moment or is an antiferromagnet in 29 of 41, and gave moments to 30 of 43 that have no magnetic order. Its competing phases and elements may have used any of our builds. Put on one zero, their energies agreed within 0.13 meV per atom in nine of ten, but about one magnetic run in fifty ended in another state."}, "notes": ["The moments are spins alone, and a site's is that within a sphere whose radius is about 0.4 of its atom's shortest bond.", "A label such as Ce1 counts that element's sites, in the structure's order.", "r²SCAN leaves the 4f electron of trivalent Ce at the Fermi level, which can make an insulator a metal. A partly filled 4f shell has several states in r²SCAN, and a calculation can end in one that is up to 0.1 eV per atom above the lowest.", "r²SCAN+rVV10 can give a metal moments that are too large, or that the real one lacks, and can choose the wrong order.", "The moment on Ce is the spin alone, without the orbital moment, which opposes the spin and is usually larger."], "caution": "Some of these results are doubtful; see the notes after them.", "structure": {"cell": {"a": 8.501, "b": 11.98, "c": 4.222}, "sites": [["Ce", "4g", 0.2633, 0, 0], ["Ce", "4j", 0, 0.2574, 0.5], ["P", "2c", 0.5, 0, 0.5], ["Se", "2d", 0, 0, 0.5], ["Se", "4e", 0.25, 0.25, 0]], "relaxed_in": "r²SCAN+rVV10", "starting_structure": "a calculated one from the Open Quantum Materials Database"}, "values": {"magnetic_order": "antiferromagnetic", "kind_of_order_is_decided_in_this_method": true, "net_moment_μB_per_formula_unit": 0.0, "site_moments_μB": {"Ce1": [1.02, -1.02], "Ce2": [1.04, -1.04]}, "list_of_orders": [{"order": "spins opposed in all of the Ce1–Ce1 pairs at 4.01 Å, half of the Ce1–Ce2 pairs at 4.13 Å, half of the Ce2–Ce2 pairs at 4.22 Å, none at 5.83 Å, half at 5.98 Å, half of the Ce1–Ce1 pairs at 5.99 Å and all at 6.12 Å", "energy_meV_per_magnetic_atom": -34}, {"order": "spins opposed in none of the Ce1–Ce1 pairs at 4.01 Å, all of the Ce1–Ce2 pairs at 4.13 Å, half of the Ce2–Ce2 pairs at 4.22 Å, none at 5.83 Å, half at 5.98 Å, half of the Ce1–Ce1 pairs at 5.99 Å and all at 6.12 Å", "energy_meV_per_magnetic_atom": -34}, {"order": "spins opposed in none of the Ce1–Ce1 pairs at 4.01 Å, half of the Ce1–Ce2 pairs at 4.13 Å, half of the Ce2–Ce2 pairs at 4.22 Å, none at 5.83 Å, half at 5.98 Å, half of the Ce1–Ce1 pairs at 5.99 Å and none at 6.12 Å", "energy_meV_per_magnetic_atom": -33}, {"order": "the ground state's order (spins opposed in all of the Ce1–Ce1 pairs at 4.01 Å, half of the Ce1–Ce2 pairs at 4.13 Å, all of the Ce2–Ce2 pairs at 4.22 Å, none at 5.83 Å, none at 5.98 Å, none of the Ce1–Ce1 pairs at 5.99 Å and none at 6.12 Å)", "energy_meV_per_magnetic_atom": -33}, {"order": "spins opposed in none of the Ce1–Ce1 pairs at 4.01 Å, half of the Ce1–Ce2 pairs at 4.13 Å, none of the Ce2–Ce2 pairs at 4.22 Å, all at 5.83 Å, all at 5.98 Å, all of the Ce1–Ce1 pairs at 5.99 Å and all at 6.12 Å", "energy_meV_per_magnetic_atom": -6.6}, {"order": "parallel spins", "energy_meV_per_magnetic_atom": 0}]}, "ground_state": {"method": "r²SCAN+rVV10", "program": "dft", "energy_above_hull_meV_per_atom": 0}, "notes_on_the_results": {"notes": ["By their coarse meshes of k-points, the list's energies can be several meV off.", "Spins are opposed in all of the Ce1–Ce1 pairs at 4.02 Å and in half of the Ce1–Ce2 pairs at 4.12 Å. The pairs that Se bridges at over 140° are Ce–Se–Ce at 5.99 Å (180°) and 6.16 Å (180°), all parallel.", "This is the lowest state found from 25 collinear starts. The list's distances and energies, per Ce, are from rougher runs with fewer k-points, on the structure relaxed from parallel spins. With the two compared states relaxed and with the full k-points, this state lies 37 meV per Ce below parallel spins. The order that is lowest in the list ends 2.1 meV per Ce above this one. The list leaves out further states, from −32 up."]}}